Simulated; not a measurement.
{"material": "amorphous Sb₂₅Ga₆Si₆Se₆₃", "family": "chalcogenide glasses", "design": {"Ge": 0, "As": 0, "Sb": 25, "Si": 6, "Ga": 6, "chalcogens": {"Se": 100}}, "nominal_atomic_percent": {"Sb": 25, "Ga": 6, "Si": 6, "Se": 63.0}, "method": "One small cell of this glass, which a learned potential quenched from the melt. r²SCAN-D3 in the DFT code relaxed the atoms without spin, in a cell whose volume the potential had set, and HSE06 was run on the result. A gap lies between a cell's highest filled and lowest empty levels at Γ. The gap without tail states leaves about four orbitals per hundred atoms out of each band. The formation energy is from the elements' crystals, with no correction. The quench is many orders of magnitude faster than any real melt's, and the glass has no hydrogen or pores, so a deposited film may be denser or lighter. This composition may crystallise or unmix when it is really melted. In tests r²SCAN-D3 lowered the potential's resting cells by 20 to 75 meV/atom, so the potential's structures are approximate. No glass with Sb and without Ge was compared with measurements. In such selenides this potential has given Sb four Se at 2.72 Å, where measured Ge–Ga–Sb–Se glasses have three at 2.58 Å, so this network may be its artefact.", "check_against_measurements": "None of these values has been checked against measurements.", "atoms_in_the_cell": {"Ga": 4, "Sb": 20, "Se": 50, "Si": 5}, "shows_crystalline_order": false, "formation_energy_ev_per_atom": -0.268, "relaxation": {"converged": true, "steps": 24, "energy_change_ev": -1.999, "largest_force_left_ev_per_angstrom": 0.041}, "structure_from_the_learned_potential": {"cubic_cell_side_angstrom": 13.372, "positions_angstrom": {"Ga": [[10.894, 5.824, 0.707], [1.122, 13.003, 9.816], [6.975, 11.194, 8.545], [8.548, 10.952, 11.884]], "Sb": [[11.524, 9.555, 12.179], [8.684, 0.519, 0.095], [13.322, 2.712, 1.886], [10.656, 9.542, 6.389], [3.05, 3.831, 6.239], [3.958, 2.2, 2.956], [6.635, 8.174, 10.502], [5.942, 12.129, 2.836], [6.327, 1.5, 10.644], [2.029, 11.844, 12.766], [7.863, 2.104, 4.615], [9.382, 4.419, 7.852], [9.749, 5.762, 4.191], [4.643, 5.809, 0.809], [4.59, 8.82, 7.441], [0.208, 2.255, 7.804], [12.526, 6.139, 9.829], [9.932, 0.169, 8.677], [11.169, 13.359, 3.686], [10.64, 9.37, 2.538]], "Se": [[11.963, 6.702, 2.664], [12.863, 1.317, 10.739], [8.728, 8.141, 4.334], [8.636, 5.014, 1.264], [7.006, 6.73, 1.459], [2.208, 10.276, 5.935], [4.399, 1.74, 5.486], [0.703, 7.096, 5.598], [7.256, 0.261, 8.376], [2.153, 8.398, 2.482], [10.406, 12.495, 12.072], [6.838, 10.321, 6.216], [12.256, 10.148, 4.461], [4.975, 10.52, 9.663], [1.852, 2.563, 0.111], [10.325, 2.106, 6.95], [10.918, 4.163, 10.013], [5.739, 12.271, 5.442], [1.197, 4.83, 10.825], [6.726, 12.301, 12.674], [8.807, 10.036, 9.635], [11.693, 3.421, 13.267], [3.211, 13.284, 10.946], [9.121, 9.024, 13.253], [10.034, 12.11, 6.51], [8.085, 6.027, 11.093], [3.672, 9.812, 12.916], [11.064, 5.891, 6.523], [5.553, 3.679, 12.887], [6.504, 7.219, 8.125], [5.985, 3.678, 9.203], [9.343, 11.834, 2.604], [7.429, 4.585, 5.273], [3.326, 12.027, 2.575], [4.43, 7.302, 5.202], [2.665, 2.698, 8.54], [12.6, 9.555, 8.248], [12.249, 6.994, 12.347], [12.816, 0.202, 1.647], [6.52, 2.03, 2.336], [8.666, 2.212, 11.438], [0.718, 10.798, 10.775], [10.04, 2.328, 3.168], [4.507, 6.635, 11.093], [0.763, 3.033, 5.322], [5.895, 9.528, 2.509], [2.422, 7.813, 8.749], [4.031, 4.775, 3.191], [12.666, 10.208, 0.977], [0.76, 13.132, 7.47]], "Si": [[3.771, 9.916, 1.82], [6.076, 4.97, 11.074], [1.055, 8.696, 7.189], [0.257, 3.107, 11.962], [2.468, 8.301, 4.737]]}}, "structure_relaxed_by_dft": {"cubic_cell_side_angstrom": 13.372, "positions_angstrom": {"Ga": [[10.859, 5.401, 0.723], [1.137, 12.929, 9.756], [6.486, 11.379, 8.527], [8.507, 11.209, 11.883]], "Sb": [[11.301, 9.654, 12.274], [8.951, 0.711, 0.0], [0.097, 2.552, 2.037], [10.422, 9.477, 6.471], [3.033, 4.424, 6.568], [4.171, 2.221, 3.409], [6.413, 8.268, 10.604], [6.219, 12.027, 2.619], [6.231, 1.539, 10.64], [2.061, 11.824, 12.681], [8.237, 1.739, 4.836], [9.351, 4.61, 8.037], [9.607, 5.914, 4.395], [5.071, 5.898, 0.944], [4.53, 8.82, 7.287], [0.356, 2.283, 7.686], [12.587, 6.158, 10.194], [9.521, 13.356, 8.625], [11.428, 13.163, 4.002], [10.447, 9.506, 2.54]], "Se": [[11.651, 6.295, 2.804], [12.973, 1.4, 10.477], [8.566, 8.233, 4.629], [8.685, 4.454, 0.728], [7.559, 6.236, 1.778], [2.353, 10.131, 5.767], [5.211, 2.794, 5.84], [0.802, 7.005, 5.311], [6.876, 0.402, 8.279], [2.248, 8.451, 2.28], [10.567, 12.514, 12.034], [6.539, 10.495, 6.194], [12.081, 9.984, 4.539], [4.336, 10.684, 9.202], [1.894, 2.169, 0.14], [10.049, 2.204, 7.081], [10.984, 4.198, 10.029], [5.63, 12.409, 5.237], [1.186, 4.833, 11.261], [6.801, 12.634, 12.788], [8.52, 10.565, 9.542], [11.768, 3.102, 13.366], [3.233, 13.347, 10.888], [8.862, 9.231, 13.17], [9.583, 12.147, 6.347], [7.955, 6.24, 11.22], [3.661, 9.779, 12.718], [11.085, 5.973, 6.626], [5.49, 3.751, 12.89], [6.593, 7.509, 8.121], [6.003, 3.767, 9.206], [9.495, 12.034, 2.645], [7.13, 4.118, 5.155], [3.604, 12.099, 2.236], [4.589, 7.297, 5.102], [2.726, 2.877, 8.596], [12.699, 9.439, 8.078], [12.037, 6.978, 12.636], [13.183, 0.03, 2.038], [6.51, 1.656, 2.494], [8.647, 2.195, 11.182], [0.645, 10.818, 10.764], [10.318, 2.184, 3.366], [4.393, 6.652, 11.099], [1.367, 3.025, 5.209], [5.953, 9.309, 2.314], [2.46, 7.625, 8.529], [3.713, 4.709, 2.861], [12.58, 10.059, 1.067], [0.609, 13.097, 7.445]], "Si": [[3.92, 9.899, 1.601], [6.006, 5.065, 11.077], [1.068, 8.571, 7.002], [0.334, 2.895, 12.028], [2.595, 8.183, 4.498]]}}, "run_times": ["a learned potential's quench at 0.5 K/ps in LAMMPS, 4 melts to a run, 4 runs (400 atoms): 5,442 to 7,999 s each on 4 vCPUs (AMD EPYC).", "a learned potential's quench of 6 small cells in LAMMPS (83 atoms): 351 s on 4 vCPUs (AMD EPYC).", "r²SCAN-D3 relaxation, 6 runs (77 to 83 atoms): 302 to 879 s each on 16 vCPUs (AMD EPYC, Intel Xeon).", "r²SCAN-D3 single point, 6 runs (77 to 83 atoms): 10 to 15 s each on 16 vCPUs (AMD EPYC).", "HSE06 single point, 6 runs (77 to 83 atoms): 29 to 66 s each on 16 vCPUs (AMD EPYC, Intel Xeon)."]}